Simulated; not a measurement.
{"formula": "EuPaAs2", "space_group": "R-3m", "property": "Bader charges", "method": {"name": "r²SCAN+rVV10, with Bader's analysis of the density", "program": "our DFT code", "known_error": "In our tests on over 100 crystals, our DFT code's and VASP's mean charges of an element differed by 0.01 e in the median, and by about 0.3 e at most, in perchlorates, where our DFT code's match a calculation with all the electrons."}, "notes": ["A Bader charge is not an oxidation state: in a salt it's usually smaller, and in an alloy it also counts how the atoms share the space.", "Our own script averages the atoms' charges, and gives any maximum of the density on a bond between two like atoms of a non-metal or metalloid to those atoms.", "Electrons between the atoms, as in an electride, count as an atom's unless the density has a maximum there.", "The values leave out spin–orbit coupling.", "The remaining notes are on the crystal's structure and ground state.", "Few compounds of Pa have been made, so a missing competing phase is likelier than usual.", "r²SCAN can make the volume of a compound of divalent Eu 5% too small.", "A partly filled 5f shell has several states in r²SCAN, and a calculation can end in one that is up to 0.1 eV per atom above the lowest, with another gap and another ranking of the magnetic orders. In our tests, r²SCAN's volumes for metals with moments on uranium, plutonium or americium ran from 6% too small to 15% too large.", "The ground state's moments on protactinium are the spins alone, without the orbital moments that spin–orbit coupling brings. The real moments on protactinium, and their order, may be quite different, and in many such metals they vanish.", "r²SCAN+rVV10 can give a metal moments that are too large, or that the real one lacks, and can choose the wrong order."], "caution": "The crystal's structure or ground state is in some doubt; see the notes after the results.", "values": {"mean_charges_e": {"Eu": 1.38, "Pa": 1.83, "As": -1.61}, "mean_basin_volumes_Å3": {"Eu": 20.2, "Pa": 22.1, "As": 31.0}}, "structure": {"cell": {"a": 4.178, "c": 20.694}, "sites": [["Eu", "3a", 0, 0, 0], ["Pa", "3b", 0, 0, 0.5], ["As", "6c", 0, 0, 0.2441]], "relaxed_in": "r²SCAN+rVV10", "starting_structure": "a calculated one from the Alexandria database"}, "ground_state": {"method": "r²SCAN+rVV10", "program": "our DFT code", "energy_above_hull_meV_per_atom": 3, "magnetic_order": "antiferromagnetic", "kind_of_order_is_decided_in_this_method": false}, "notes_on_the_results": {"notes": ["The remaining notes are on the crystal's structure and ground state.", "The magnetic order is undecided, since the lowest states are too close to rank with confidence.", "r²SCAN puts europium's filled 4f states too high, which often closes a gap. In that functional the crystal's electrons nearly fill whole bands, so the real one may well be a semiconductor. DFT can miss strong correlation in the 5f bands of protactinium, so the real states at the Fermi level may be quite different.", "Spin–orbit coupling takes the ground state's density of states at the Fermi level from 0.93 to 1.26 per eV per atom. So large a change may come from a sharp peak, and is then unreliable."]}, "run_times": {"this_property": ["Our DFT code, r²SCAN+rVV10 single point with Bader charges (8 atoms, 1,024 k-points, spin-polarised): 1.8 min on 16 vCPUs (Intel Xeon)."]}}